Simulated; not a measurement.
{"property": "capture of carriers at a defect's level", "host": "hexagonal La₂O₃", "formula": "La2O3", "space_group": "P-3m1", "defect": "Sb on a site of La", "symbol": "Sb_La", "level": "(+1/0)", "series": ["Capture at the levels of Sb_La in hexagonal La₂O₃", "Capture at the (+1/0) level of Sb_La in hexagonal La₂O₃, alone and with a neighbouring defect", "Capture at the (+1/0) level of defects on a site of La in hexagonal La₂O₃", "Capture at the (+1/0) level of Sb on a cation's site, in several hosts"], "method": "Every value is calculated by DFT, and not measured, in our plane-wave PAW DFT code. Each is under its method's name: the screened hybrid HSE06; DD-r²SCAN, which is r²SCAN with a share of 1/ε∞ = 0.225 of unscreened exact exchange; the middle-range hybrid HISS; or plain r²SCAN, whose gap is too narrow. The cell has 120 sites, on r²SCAN's lattice, with one mean-value k-point and smooth cutoffs centred on 510 eV (HSE06 and HISS) and 540 eV (DD-r²SCAN and r²SCAN). Each charge's start came from a search of many sites, shapes and spins in r²SCAN and HSE06. HSE06 relaxed those starts. To find two states that a downhill path joins, one charge's structure is then given the other charge and relaxed. Each method relaxed both states at those spins, and followed each along the line through the minima, with closed shells kept unpolarised. Lower electronic states were searched for at both minima's structures, and not at the other points. The points take a looser SCF tolerance than the default, which moved a test's energy by under 0.2 meV. Where the carrier leaves its orbital on the defect, the difference of the two curves is extended as a straight line. Levels have Kumagai and Oba's correction (Phys. Rev. B 89, 195205), and count from that method's own band edges. The ions beyond the cell are added, as a second vibration that a point charge displaces, to the relaxation energies, Huang–Rhys factors, light, barriers and cross-sections. Cross-sections follow Alkauskas, Yan and Van de Walle (Phys. Rev. B 90, 075202), on each method's anharmonic curves. All take HSE06's electron–phonon coupling with the bands within 26 meV of the edge, uncorrected for the cell's charge, and a point charge's Sommerfeld factor at HSE06's harmonic mean mass. That analysis is by our own code. There is no spin–orbit coupling, dispersion term, vibrational entropy or narrowing of the gap by vibrations.", "lab_check": {"result": "This kind missed most of the marks that were set before it was compared with measurements. Only its levels passed. The figures are HSE06's, mostly for Si, Ge and GaN, and no gate oxide or silicon nitride was checked.", "levels": "Passed in HSE06 and DD-r²SCAN, and missed in the other two. 55 of 57 were found, and missed by 0.13 eV on average (10% of the gap), and by up to 0.67. DD-r²SCAN's missed by 0.13, HISS's by 0.18 and r²SCAN's by 0.28. Differences within a host missed by 0.14 eV, which is 90% of their mean size, though those over 0.2 eV had the right sign in 93% of pairs. The only three in oxides (Ga₂O₃ and ZnO) were all about 0.4 eV too shallow (34 to 71% of their depth). HSE06's gaps of GaN and AlN are 8% too narrow, and the other hybrids' 5 to 16% too wide. Oxides' gaps may be further off.", "relaxation_energies": "Missed. 20 were too large by 0.17 eV on average (53% of the measured mean), as an offset and not a factor, and the other hybrids' were larger still. In GaN about 0.07 eV of that comes from how the measured ones are defined. Changes within a host were good to 28%, and those over 0.1 eV had the right sign in 96% of pairs. Ten phonon energies were 37% too low, largely as they leave out the ions beyond the cell.", "light": "Missed. All 16 energies were too low, by 0.45 eV on average (17%; DD-r²SCAN's missed by 12% and HISS's by 11%) and by up to 1.3 in ZnO, though changes over 0.2 eV within a host all had the right sign. Ten widths in GaN were within 11% on average, but their order was unreliable.", "cross_sections": "Missed badly. 30 of 44 got a value. The 16 that release under three times their relaxation energy were off by a median factor of 10, and by up to 10⁵. The other 14 were off by a median factor of about 6,000, and by up to 10¹⁰ or more, nearly all too low, as were all 7 at attractive centres.", "barriers": "Missed. The cross-sections' own had a value for only 11, which missed by 0.02 eV on average, or as much as their size. Of the 16 classical barriers on the curves, 8 were under 0.1 eV, and the rest were 0.12 to 2.3 eV. So a high barrier or a small cross-section here doesn't show that the real capture is slow."}, "known_error": "A random sample, of 69 levels of 25 defects, was repeated in HSE06 in a cell about twice as large, at one k-point. In gaps over 2 eV the levels moved by 0.3% of the gap on average, the relaxation energies by 1.5% of their mean and the barriers by 5% of theirs. In narrower gaps those were 1.3%, 7% and 27%, the last mostly in a few cases. Cross-sections typically moved under twofold, but at worst by over 10⁵ (in Ge). By the later, fuller set of those repeats, about one in nine distances between the minima, and one in seven Huang–Rhys factors, moved by 10% or more. Searching 26 crossings in all coordinates changed their barriers by about 20% of their mean, and lowered 5 by over 0.1 eV. In a small cell, VASP's HSE06 repeated 172 sums of the two relaxation energies to 0.3% of their mean in the wider gaps, and to 0.5% in the narrower. In one more it ended in another electronic state, and was 55% higher. A barrier that rests on an extended curve is rough. Searching 47 defects again, with three times the random moves, found a state that was over 0.1 eV lower at 5 of their 154 stable charges (3%), all in oxides.", "definitions": "Q is the mass-weighted distance along the straight line from the higher charge's minimum (x = 0) to the lower's (x = 1). A charge's relaxation energy is its energy at the other's structure above its own minimum. Its phonon energy is from the cell's curvature along Q about that minimum, and its Huang–Rhys factor counts the phonons in its relaxation. A barrier on the curves is the least classical energy at which the two states meet, with the carrier at its band's edge. Tunnelling or a crossing off the line can make a real activation energy far lower, and a repulsive centre's field adds to it. Marcus's is (released − λ)²/4λ, for the mean relaxation energy λ, where the two are within twofold. A capture is inverted if it releases more than the final charge's relaxation energy. Light's energies are vertical ones, between the level and that band's edge. They're given where they lie in the gap and both charges keep the carrier on the defect, and don't show that it glows. A width is at half height, for a Gaussian. It takes one vibration along the line for all those in the cell, and so is narrower than they would give wherever soft and stiff ones both take part. A cross-section is for direct capture by many phonons alone, into one final structure, and is the coefficient over √(3kT/m), with the density-of-states mass. It leaves out capture through excited or hydrogen-like states, other vibrations, Auger capture and light, so a real one can be far larger. The carrier is taken to be in its band, though many oxides trap holes by themselves. A host's atom between the sites, with an empty site beside it, has sometimes just swung aside by about 1 Å, with its bonds whole. A small v is a vacancy.", "notes_with_values_in_HSE06_unless_they_name_another_method": ["In this host HSE06 traps a hole with no defect, about 0.29 eV from its band's edge. So a defect binds one only by as much as its level is deeper than that.", "Some of these results are doubtful; see the notes after them."], "band_gap_eV": {"HSE06": 5.24, "DD-r²SCAN": 6.03, "HISS": 5.89, "r²SCAN": 4.23}, "level_above_valence_band_eV": {"HSE06": 1.8, "DD-r²SCAN": 2.35, "HISS": 2.38, "r²SCAN": 1.16}, "distance_between_the_minima_u½Å": {"HSE06": 2.74, "DD-r²SCAN": 2.7, "HISS": 2.76, "r²SCAN": 2.44}, "longest_move_of_an_atom_Å": {"HSE06": 0.14, "DD-r²SCAN": 0.14, "HISS": 0.14, "r²SCAN": 0.13}, "part_of_each_relaxation_energy_from_ions_beyond_the_cell_eV": 0.31, "states": [{"charge": 1, "net_spin_μB": 1, "structure_in_HSE06": "One Sb lies 0.38 Å from a 7-fold site of La, with 4 O at 1.98 to 1.99 Å.", "relaxation_energy_eV": {"HSE06": 1.11, "DD-r²SCAN": 1.17, "HISS": 1.26, "r²SCAN": 0.93}, "phonon_energy_meV": {"HSE06": 32, "DD-r²SCAN": 33, "HISS": 34, "r²SCAN": 32}, "Huang_Rhys_factor": {"HSE06": 30.0, "DD-r²SCAN": 31.0, "HISS": 32.0, "r²SCAN": 24.0}}, {"charge": 0, "net_spin_μB": 0, "structure_in_HSE06": "One Sb lies on a 7-fold site of La, with 4 O at 2.03 to 2.13 Å.", "relaxation_energy_eV": {"HSE06": 1.25, "DD-r²SCAN": 1.29, "HISS": 1.38, "r²SCAN": 1.1}, "phonon_energy_meV": {"HSE06": 31, "DD-r²SCAN": 33, "HISS": 33, "r²SCAN": 32}, "Huang_Rhys_factor": {"HSE06": 35.0, "DD-r²SCAN": 35.0, "HISS": 37.0, "r²SCAN": 29.0}}], "electron_capture": {"reaction": "Sb_La(+1) + e⁻ → Sb_La(0)", "centre": "attractive", "energy_released_eV": {"HSE06": 3.44, "DD-r²SCAN": 3.68, "HISS": 3.51, "r²SCAN": 3.07}, "Marcus's_barrier_eV": {"HSE06": 1.07, "DD-r²SCAN": 1.22, "HISS": 0.91, "r²SCAN": 1.03}, "emitted_light_eV": {"HSE06": 2.18, "DD-r²SCAN": 2.39, "HISS": 2.13, "r²SCAN": 1.96}, "its_width_at_0_K_eV": {"HSE06": 0.54, "DD-r²SCAN": 0.55, "HISS": 0.57, "r²SCAN": 0.52}, "absorbed_light_that_frees_the_carrier_eV": {"HSE06": 4.55, "DD-r²SCAN": 4.85, "HISS": 4.77, "r²SCAN": 4.0}, "doubts_on_the_cross_section": "The coupling along the line is very weak, as it is where symmetry forbids it, so other vibrations, or a band just past the edge, may carry the capture. An attractive centre often captures much faster through its hydrogen-like states.", "direct_multiphonon_cross_section_at_300_K_cm²": {"HSE06": "under 1e-24", "DD-r²SCAN": "under 1e-24", "HISS": "under 1e-24", "r²SCAN": "under 1e-24"}, "in_HSE06": {"coupling_eV_per_u½Å": 0.0002, "coupling_taken_at": "Sb_La(0)", "Sommerfeld_factor_at_300_K": 6.4}}, "hole_capture": {"reaction": "Sb_La(0) + h⁺ → Sb_La(+1)", "centre": "neutral", "energy_released_eV": {"HSE06": 1.8, "DD-r²SCAN": 2.35, "HISS": 2.38, "r²SCAN": 1.16}, "barrier_rests_on_an_extended_curve_in": "DD-r²SCAN and r²SCAN", "barrier_on_the_curves_eV": {"r²SCAN": 0.02}, "Marcus's_barrier_eV": {"HSE06": 0.08, "DD-r²SCAN": 0.25, "HISS": 0.21, "r²SCAN": 0.0}, "emitted_light_eV": {"HSE06": 0.69, "DD-r²SCAN": 1.18, "HISS": 1.12, "r²SCAN": 0.23}, "its_width_at_0_K_eV": {"HSE06": 0.46, "DD-r²SCAN": 0.48, "HISS": 0.5}, "absorbed_light_that_frees_the_carrier_eV": {"HSE06": 3.06, "DD-r²SCAN": 3.64, "HISS": 3.76, "r²SCAN": 2.26}, "doubts_on_the_cross_section": "With the coupling at Sb_La(0) instead, HSE06 gives 8e-17 cm². A value over 1.9e-14 cm² passes what s-wave scattering allows at 300 K, so it only shows that the capture is very fast.", "direct_multiphonon_cross_section_at_300_K_cm²": {"HSE06": 1e-15, "DD-r²SCAN": 2.5e-18, "HISS": 1.2e-17, "r²SCAN": 2e-14}, "its_range_among_the_hybrids_in_decades": 2.6, "in_HSE06": {"coupling_eV_per_u½Å": 0.034, "coupling_taken_at": "Sb_La(+1)", "Sommerfeld_factor_at_300_K": 1.0, "coefficient_at_300_K_cm³_per_s": 8.1e-09, "cross_section_cm²": {"150 K": 5.7e-16, "450 K": 1.8e-15}, "its_activation_energy_near_300_K_eV": 0.03}}, "agreement_between_methods": {"the_level_lies": {"in the gap's lower half": "HSE06, DD-r²SCAN, HISS and r²SCAN"}, "the_lower_barrier_on_the_curves_is": {"the hole's": "HSE06, DD-r²SCAN, HISS and r²SCAN"}, "the_electron's_capture_is": {"inverted": "HSE06, DD-r²SCAN, HISS and r²SCAN"}, "the_hole's_capture_is": {"inverted": "HSE06, DD-r²SCAN, HISS and r²SCAN"}, "range_of_λ_among_the_hybrids_as_percent_of_its_mean": 11}, "atoms_in_HSE06": {"orbital_that_takes_the_carrier": "By Löwdin's projections at x = 0.5 and one k-point, which can make like atoms differ, it has 36% on Sb1 (mostly s), 13% on O2 (mostly p), 13% on O4 (mostly p) and 13% on O3 (mostly p), and 2% on the half of the atoms that is furthest from the defect.", "bonds_and_near_distances_that_change_most_Å_from_+1_to_0": ["La3–O2 2.664 → 2.511", "O2–Sb1 1.989 → 2.134", "O3–Sb1 1.989 → 2.134", "O4–Sb1 1.989 → 2.134", "La2–O4 2.650 → 2.513", "La1–O3 2.649 → 2.513"], "columns": "atom | place at x = 0, in Å from the defect's middle | move to x = 1, in Å | moments at x = 0 and 1, in μB | Bader charges likewise", "nearest_atoms": ["Sb1 | 0.00 0.00 0.00 | 0.00 0.00 0.12 | 0.35 0.00 | 2.33 1.92", "O1 | 0.00 0.00 -1.98 | 0.00 0.01 0.08 | -0.01 0.00 | -1.39 -1.39", "O2 | 0.00 -1.98 -0.19 | 0.00 -0.12 -0.08 | 0.15 0.00 | -1.33 -1.39", "O3 | 1.72 0.98 -0.20 | 0.10 0.06 -0.06 | 0.15 0.00 | -1.33 -1.39", "O4 | -1.72 0.98 -0.20 | -0.10 0.06 -0.06 | 0.15 0.00 | -1.33 -1.39", "O5 | 0.00 2.56 1.94 | 0.00 0.05 -0.02 | 0.03 0.00 | -1.44 -1.44", "O6 | -2.25 -1.29 1.95 | -0.03 -0.03 -0.03 | 0.02 0.00 | -1.44 -1.45", "O7 | 2.25 -1.29 1.95 | 0.04 -0.03 -0.03 | 0.02 0.00 | -1.44 -1.45", "La1 | 1.99 1.14 -2.83 | -0.02 -0.01 0.06 | 0.01 0.00 | 2.15 2.15", "La2 | -1.99 1.14 -2.83 | 0.02 -0.01 0.06 | 0.01 0.00 | 2.15 2.15", "La3 | 0.00 -2.30 -2.83 | 0.00 0.03 0.06 | 0.01 0.00 | 2.15 2.15"]}, "curves_in_HSE06": {"columns": "x | Q in u½Å | the cell's energy in eV above its own minimum, of Sb_La(+1) | of Sb_La(0). Brackets mark a point that the curve leaves out, as one charge's electrons are changing their state there or before it, and a dash one that wasn't obtained.", "points": ["-1.58 | -4.33 | 2.591 | (6.103)", "-1.17 | -3.21 | 1.405 | 4.504", "-0.78 | -2.14 | 0.612 | 3.071", "-0.40 | -1.09 | 0.153 | 1.881", "0.00 | 0.00 | 0.000 | 0.946", "0.25 | 0.69 | 0.056 | 0.525", "0.50 | 1.37 | 0.217 | 0.229", "0.75 | 2.06 | 0.471 | 0.056", "1.00 | 2.74 | 0.804 | 0.000", "1.39 | 3.82 | 1.443 | 0.132", "1.84 | 5.06 | (2.256) | 0.585", "2.32 | 6.37 | – | 1.383", "2.85 | 7.81 | – | 2.581"]}, "host_crystal": {"primitive_cell_Å": ["3.9352 0.0000 0.0000", "-1.9676 3.4080 0.0000", "0.0000 0.0000 6.1270"], "supercell_matrix": [[2, 4, 0], [2, -2, 0], [-1, -2, -2]], "nearest_image_Å": 13.6, "means_over_directions_in_r²SCAN": {"optical_permittivity": 4.45, "static_permittivity": 26.2, "mean_longitudinal_optical_phonon_meV": 64}, "masses_of_one_band_and_valley_in_HSE06": {"electron": {"density_of_states": 1.0, "harmonic_mean": 1.0}, "hole": {"density_of_states": 2.3, "harmonic_mean": 1.9}}}, "notes_on_the_results": {"notes_with_values_in_HSE06_unless_they_name_another_method": ["Sb_La(+1) is never the lowest charge (a negative U), by at least 0.66 eV: +2 and 0 are equal at 2.46 eV from the valence band's edge."]}, "run_times": ["HSE06 relaxation and search for lower electronic states in our DFT code, 3 runs (120 atoms): 21 to 23 s each on one H100.", "HSE06 in our DFT code: both charges' relaxations, the points of both curves, and the searches for lower electronic states (120 atoms): 188 s on one H100.", "HSE06 relaxation of the perfect supercell, and band edges in the primitive cell, in our DFT code (120 atoms): 19 s on one H200.", "HSE06 electron–phonon couplings with the band edges in our DFT code (120 atoms): 187 s on one H100.", "DD-r²SCAN in our DFT code: both charges' relaxations, the points of both curves, and the searches for lower electronic states (120 atoms): 222 s on one H100.", "DD-r²SCAN relaxation of the perfect supercell, and band edges in the primitive cell, in our DFT code (120 atoms): 19 s on one H200.", "HISS in our DFT code: both charges' relaxations, the points of both curves, and the searches for lower electronic states (120 atoms): 274 s on one H100.", "HISS relaxation of the perfect supercell, and band edges in the primitive cell, in our DFT code (120 atoms): 31 s on one H200.", "r²SCAN in our DFT code: both charges' relaxations, the points of both curves, and the searches for lower electronic states (120 atoms): 957 s on 32 vCPUs (AMD EPYC 9755).", "r²SCAN relaxation of the perfect supercell, and band edges in the primitive cell, in our DFT code (120 atoms): 18 s on 32 vCPUs (AMD EPYC)."]}